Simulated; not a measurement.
{"conductor": "Au (fcc)", "space_group": "Fm-3m (225)", "shape": "a free-standing wire along [110]", "atoms_in_the_bare_cut's_repeat": "Au7", "nominal_diameter_nm_at_r²SCAN's_lattice": 0.73, "series": ["The wires of Au (fcc) along [110]", "Conductors' bare wires of about 0.8 nm in diameter"], "about": "The ballistic conductance counts the channels that are open along the current, with the atoms at rest. It's the most that this perfect periodic structure could pass, with ideal contacts, and isn't a resistivity: a real line conducts far less once it's longer than a mean free path, and roughness can scatter its surface's states most.", "method": "Plane-wave PAW DFT in VASP, in r²SCAN, PBEsol, RPBE and PBEsol+SOC, at 450 eV, with the datasets Au, about 11 Å of vacuum and no dipole correction. The structure is r²SCAN's, and in PBEsol and RPBE it's scaled evenly to that method's own bulk volume, without being relaxed again. PBEsol+SOC adds spin–orbit coupling to PBEsol's converged potential, without further self-consistency. The self-consistent run, which gives the work function, has a Gaussian smearing of 0.06 eV, and k-points that span 60 Å or more. In its fixed potential we took the bands and their slopes at 100 k-points in r²SCAN, on a mesh that is 7 times as fine near the Fermi level. Our own script then continued each level linearly across its cell of that mesh, found the chemical potential at 300 K, and averaged the number of open channels over the electrons' energies. The bulk's values are calculated likewise, along the same direction. The nominal diameter and cross-section are those of a cylinder that holds the conductor's atoms at the bulk's mean volume for an atom. The excess energy is at 0 K, over as much of the bulk crystal as its atoms make. 1 fΩ m² is 10⁻¹⁵ Ω m², and one quantum is 77.5 µS.", "structure_found_by": "Of the round cuts of about this diameter through the crystal, we took the one that breaks the fewest bonds for its girth, by a count of bonds and not by DFT. It keeps r²SCAN's bulk lattice along its axis, in the shortest repeat. PBEsol relaxed all its atoms, both as cut and from a shaken start with no symmetry. The shaken one ended no lower, to within 4 meV, so r²SCAN then relaxed the other. Longer repeats and other packings weren't searched, so it needn't be the lowest form, and a real wire might reconstruct or break up. r²SCAN's relaxation has 0.1 eV of smearing, and k-points that span 40 Å or more. With those it also tried a start with parallel moments and one with mixed signs. No moment of 0.1 μB stayed that lowers the cell by 3 meV, so the final runs start with no spin. r²SCAN was also searched again with its final run's settings, from parallel and mixed moments, and the lowest settled state is taken if it's over 3 meV lower, in that method alone and with no further relaxation.", "tests": "Our sums gave free electrons' exact conductance within 1% in one, two and three dimensions, but they can miscount at a node or a small gap, usually upwards, unless the mesh there is very fine. Several metals' bulk conductances are within about 1% of those that a second code, our DFT code, gave by another method, and CoSi's and CuAl2's within 3%. A finer mesh moved most tested bulks' by at most about 1%. In six wires, of Cu, Ru, Mo, NiAl, CoSi and NbAs, a cutoff of 600 eV, 5 Å more vacuum or denser k-points in the self-consistent run moved r²SCAN's conductance by at most 1.3%, its excess energy by 0.2% and its work function by 0.09 eV (2%). Two other settings matter more. ", "lab_check": "The conductance hasn't been checked against measurements. The work functions missed our check, on 24 clean faces of ten elements, in films of 1.5 nm or more, against Derry, Kern and Worth's recommended values (as arXiv:1902.07811 quotes them). On average r²SCAN's were 0.28 eV (5.9%) off, PBEsol's 0.20 eV (4.2%) and RPBE's 0.41 eV (8.7%), mostly too low, where our mark was 5%. Their changes between faces were 38 to 43% off, against a mark of 35%, though about 89% had the right sign.", "results": {"r²SCAN": {"ballistic_conductance_along": {"[110]": {"in_quanta_of_2e2_over_h": 5.03, "per_area_of_the_cross_section_per_fOhm_m2": 0.925, "the_bulk's_per_fOhm_m2": 0.902, "over_the_bulk's": 1.02, "quanta_with_the_chemical_potential_shifted_by_eV": {"-0.2": 4.99, "-0.1": 5.0, "+0.1": 5.61, "+0.2": 6.02}, "conductivity_over_the_bulk's_if_all_states_had_one_lifetime": 1.1}}, "density_of_states_at_the_chemical_potential_per_eV_and_atom_of_the_conductor": 0.257, "the_bulk's_density_of_states": 0.27, "work_function_eV": 5.03, "excess_energy_eV_per_atom": 0.703, "excess_energy_per_nominal_surface_J_m2": 1.17}, "PBEsol": {"lengths_scaled_by": 0.9891, "ballistic_conductance_along": {"[110]": {"in_quanta_of_2e2_over_h": 5.19, "per_area_of_the_cross_section_per_fOhm_m2": 0.975, "the_bulk's_per_fOhm_m2": 0.918, "over_the_bulk's": 1.06, "quanta_with_the_chemical_potential_shifted_by_eV": {"-0.2": 4.95, "-0.1": 5.0, "+0.1": 5.92, "+0.2": 6.05}, "conductivity_over_the_bulk's_if_all_states_had_one_lifetime": 1.11}}, "density_of_states_at_the_chemical_potential_per_eV_and_atom_of_the_conductor": 0.341, "the_bulk's_density_of_states": 0.284, "work_function_eV": 5.13, "excess_energy_eV_per_atom": 0.767, "excess_energy_per_nominal_surface_J_m2": 1.31}, "RPBE": {"lengths_scaled_by": 1.0173, "ballistic_conductance_along": {"[110]": {"in_quanta_of_2e2_over_h": 5.02, "per_area_of_the_cross_section_per_fOhm_m2": 0.892, "the_bulk's_per_fOhm_m2": 0.873, "over_the_bulk's": 1.02, "quanta_with_the_chemical_potential_shifted_by_eV": {"-0.2": 4.99, "-0.1": 5.0, "+0.1": 5.51, "+0.2": 6.02}, "conductivity_over_the_bulk's_if_all_states_had_one_lifetime": 1.09}}, "density_of_states_at_the_chemical_potential_per_eV_and_atom_of_the_conductor": 0.276, "the_bulk's_density_of_states": 0.295, "work_function_eV": 4.88, "excess_energy_eV_per_atom": 0.457, "excess_energy_per_nominal_surface_J_m2": 0.74}, "PBEsol+SOC": {"lengths_scaled_by": 0.9891, "ballistic_conductance_along": {"[110]": {"in_quanta_of_2e2_over_h": 5.23, "per_area_of_the_cross_section_per_fOhm_m2": 0.983, "the_bulk's_per_fOhm_m2": 0.917, "over_the_bulk's": 1.07, "quanta_with_the_chemical_potential_shifted_by_eV": {"-0.2": 4.94, "-0.1": 5.0, "+0.1": 5.94, "+0.2": 6.03}, "conductivity_over_the_bulk's_if_all_states_had_one_lifetime": 1.11}}, "density_of_states_at_the_chemical_potential_per_eV_and_atom_of_the_conductor": 0.372, "the_bulk's_density_of_states": 0.3}}, "agreement_on_the_conductance_per_area": {"[110]": {"range_across_methods_as_percent_of_their_mean": 10, "it_is": "within 3% of the bulk's in at least one method"}}, "inside_the_wire": {"about": "In r²SCAN. The shares of the conductance along [110] weigh each state by its projections on the atoms' spheres, which favour d orbitals.", "a_bond_joins_atoms_of_the_ideal_cut_within_A": 3.5, "percent_of_the_bulk's_bonds_lost": 36, "mean_change_in_a_bond's_length_percent": -1.9, "widest_distance_across_between_nuclei_A": 5.7, "percent_of_atoms_that_lost_a_bond": 86, "percent_of_the_conductance_on_those": 86}, "structure_in_r²SCAN": {"repeat_A": [[2.9184, 0.0, 0.0]], "currents'_directions": {"[110]": [1.0, 0.0, 0.0]}, "atoms_A": [["Au", 0.0, 4.2, 7.275], ["Au", 1.459, 4.973, 9.581], ["Au", 1.459, 6.633, 7.235], ["Au", 1.459, 1.767, 7.315], ["Au", 1.459, 3.427, 4.968], ["Au", 0.0, 2.542, 9.619], ["Au", 0.0, 5.858, 4.93]]}, "run_times": ["r²SCAN relaxation of a bulk crystal, in VASP, 2 runs (1 atoms): 11 to 29 s each on 16 vCPUs (AMD EPYC, Intel Xeon).", "r²SCAN bands of a bulk crystal, in VASP (1 atoms): 140 s on 16 vCPUs (AMD EPYC).", "PBEsol relaxation of a bulk crystal, in VASP, 2 runs (1 atoms): 5 to 12 s each on 16 vCPUs (AMD EPYC).", "PBEsol bands of a bulk crystal, in VASP (1 atoms): 50 s on 16 vCPUs (AMD EPYC).", "RPBE relaxation of a bulk crystal, in VASP, 2 runs (1 atoms): 8 to 11 s each on 16 vCPUs (AMD EPYC).", "RPBE bands of a bulk crystal, in VASP (1 atoms): 76 s on 16 vCPUs (Intel Xeon).", "PBEsol bands with spin–orbit coupling of a bulk crystal, in VASP (1 atoms): 169 s on 16 vCPUs (Intel Xeon).", "PBEsol relaxation of a wire, in VASP, 2 runs (7 atoms): 63 to 64 s each on 16 vCPUs (AMD EPYC).", "r²SCAN relaxation of a wire, in VASP (7 atoms): 89 s on 16 vCPUs (Intel Xeon).", "r²SCAN single point of a wire, in VASP, 4 runs (7 atoms): 97 to 259 s each on 16 vCPUs (AMD EPYC, Intel Xeon).", "r²SCAN bands of a wire, in VASP (7 atoms): 441 s on 16 vCPUs (Intel Xeon).", "r²SCAN single point of a bulk crystal, in VASP (1 atoms): 57 s on 16 vCPUs (Intel Xeon).", "PBEsol bands of a wire, in VASP (7 atoms): 185 s on 16 vCPUs (Intel Xeon).", "PBEsol single point of a bulk crystal, in VASP (1 atoms): 27 s on 16 vCPUs (Intel Xeon).", "RPBE bands of a wire, in VASP (7 atoms): 293 s on 16 vCPUs (AMD EPYC).", "RPBE single point of a bulk crystal, in VASP (1 atoms): 29 s on 16 vCPUs (Intel Xeon).", "PBEsol bands with spin–orbit coupling of a wire, in VASP (7 atoms): 907 s on 16 vCPUs (AMD EPYC)."]}